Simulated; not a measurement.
{"formula": "Bi3GaO6", "space_group": "Cmc2_1", "property": "surface energy and band edges", "of": {"face": "(0 1 0)", "termination": "2 O, with O at 0.32 Å beneath it as cut"}, "method": {"name": "r²SCAN on a slab, with HSE06 for the band edges that are marked so", "program": "dft", "known_error": "In our tests on ten faces, ionisation energies were on average 0.4 eV off in HSE06 and 0.8 in r²SCAN, and up to 1.1 and 1.7 too low (MgO), and seven faces' affinities 0.3 and 0.4 eV off on average, and up to 0.9 and 1.2; the surface energy is untested."}, "notes": ["The cut breaks 7.7 Bi–O (2.50 Å) bonds per nm², besides 7.7 Bi–O (2.77 Å) contacts, for the two new faces together.", "The slab is bare and stoichiometric. A learned potential (PET-OMat) chose its cut and starting positions, from which r²SCAN relaxed it, with its middle held. A reconstruction may have been missed.", "The remaining notes are on the crystal's structure and ground state.", "With spin–orbit coupling a gap in r²SCAN is usually too narrow, so it needn't be nearer the real one than the gap without."], "caution": "Some of these results are doubtful; see the notes after them.", "structure": {"cell": {"a": 9.516, "b": 11.87, "c": 5.447}, "sites": [["Bi", "4a", 0, 0.1005, 0], ["Bi", "8b", 0.1917, 0.3828, -0.0135], ["Ga", "4a", 0, 0.3047, 0.5409], ["O", "4a", 0, 0.276, 0.2131], ["O", "4a", 0, 0.4395, 0.7151], ["O", "8b", 0.1494, 0.0334, 0.2598], ["O", "8b", 0.1634, 0.2492, 0.6943]], "relaxed_in": "r²SCAN", "starting_structure": "a calculated one from the Alexandria database", "slab": {"atoms": 60, "thickness_A": 17.8, "surface_cell": {"a": 5.45, "b": 9.52, "gamma": 90.0}}}, "values": {"surface_energy_J_per_m2": 0.39, "ionisation_energy_eV": 6.27, "electron_affinity_eV": 3.25, "ionisation_energy_hse06_eV": 6.73, "electron_affinity_hse06_eV": 3.04, "gap_at_face_eV": 3.02, "tensile_surface_stress_averaged_over_directions_N_per_m": -0.1, "outer_atoms_move_out_from_slab_middle_A": {"O": -0.11}}, "ground_state": {"method": "r²SCAN", "program": "dft", "energy_above_hull_meV_per_atom": 58, "magnetic_order": "none"}, "notes_on_the_results": {"notes": ["Relaxed in a learned potential, the crystal itself gains a little by distorting, which may have lowered this surface energy by up to 0.03 J/m².", "The values leave out spin–orbit coupling, which takes the crystal's gap from 3.02 to 2.39 eV, and can move both band edges.", "The remaining notes are on the crystal's structure and ground state.", "Without spin–orbit coupling, a wide gap in r²SCAN of an oxide of Bi is typically within about 10% of the measured edge of absorption."]}, "run_times": {"this_property": ["The learned potential PET-OMat, first guess at the structure, which DFT may not use (20 atoms): 13 s on 4 vCPUs (AMD EPYC).", "The learned potential PET-OMat, screening and relaxations of candidate slabs, 3 runs (at most 128 atoms): from 1.8 min (1 face) to 10 min (12 faces) on 16 vCPUs (AMD EPYC), summing to 15 min.", "r²SCAN relaxation in a fixed cell (40 atoms, 9 k-points, cell with vacuum, 9 steps): 61 s on 4 vCPUs (Intel Xeon 6975P-C).", "r²SCAN single point, 3 runs: from 17 s (20 atoms, 56 k-points) to 47 s (40 atoms, 12 k-points, cell with vacuum) on 4 vCPUs, summing to 86 s.", "r²SCAN relaxation in a fixed cell, 5 runs (cell with vacuum): from 19 s (40 atoms, 6 k-points, 9 steps) to 80 s (100 atoms, 6 k-points, 7 steps) on 16 vCPUs (AMD EPYC), summing to 3.8 min.", "r²SCAN single point, 4 runs (cell with vacuum): from 22 s (60 atoms, 12 k-points) to 62 s (100 atoms, 8 k-points) on 16 vCPUs (AMD EPYC), summing to 2.3 min.", "r²SCAN single point, 5 runs: from 27 s (40 atoms, 6 k-points, cell with vacuum) to 55 s (40 atoms, 12 k-points, cell with vacuum) on 4 vCPUs (AMD EPYC), summing to 3.4 min.", "r²SCAN single point with band energies, 3 runs (cell with vacuum): from 51 s (60 atoms, 12 k-points, bands at 18 k-points) to 2.9 min (100 atoms, 8 k-points, bands at 18 k-points) on 16 vCPUs (AMD EPYC), summing to 5.0 min.", "r²SCAN single point with band energies, 2 runs (20 atoms, bands at 1 k-point): 10 s (16 k-points) and 15 s (36 k-points) on 4 vCPUs (AMD EPYC).", "HSE06 single point with band energies (20 atoms, 16 k-points, bands at 3 k-points): 26 s on 16 vCPUs (AMD EPYC).", "HSE06 single point, 3 runs (cell with vacuum): from 54 s (40 atoms, 6 k-points) to 1.8 min (60 atoms, 3 k-points) on 16 vCPUs (AMD EPYC), summing to 4.1 min.", "Together these used 8.7 vCPU-hours.", "These runs were for 3 cuts of its faces together."]}}